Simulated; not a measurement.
{"formula": "CaPd2AsP", "space_group": "I4mm", "property": "band gap", "method": {"name": "HSE06, without phonons or spin–orbit coupling", "program": "dft", "known_error": "In our tests HSE06 closed several narrow gaps, of up to 0.3 eV, and an optical one of 0.75 eV. A zero can also be false where the real crystal has a lower symmetry."}, "structure": {"cell": {"a": 4.212, "c": 10.023}, "sites": [["Ca", "2a", 0, 0, 0], ["Pd", "4b", 0, 0.5, 0.2412], ["As", "2a", 0, 0, 0.3891], ["P", "2a", 0, 0, 0.6209]], "relaxed_in": "r²SCAN", "starting_structure": "a calculated one from the Open Quantum Materials Database"}, "values": {"band_gap_eV": 0.0}, "ground_state": {"method": "r²SCAN", "program": "dft", "energy_above_hull_meV_per_atom": 18, "band_gap_eV": 0.0, "magnetic_order": "none"}, "run_times": {"this_property": ["HSE06 single point with band energies (5 atoms, 243 k-points, bands at 5 k-points): 63 s on 16 vCPUs (AMD EPYC)."]}}